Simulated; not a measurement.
{"formula": "Sn3Se2Cl2", "space_group": "C2/m", "property": "relaxed structure and formation energy", "method": {"name": "r²SCAN+rVV10", "program": "our DFT code", "known_error": "On layered crystals in our tests, it missed measured formation enthalpies by 0.08 eV per atom and volumes by 1.9% on average. Its competing phases and elements may have used any of our builds. Put on one zero, their energies agreed within 0.13 meV per atom in nine of ten, but about one magnetic run in fifty ended in another state."}, "notes": ["A learned potential took the relaxation's first steps, and DFT finished it. No distortion of lower symmetry was looked for, except any that an order of spins or orbitals brings, so the crystal may be unstable against one.", "The values with spin–orbit coupling rest on a further run, with no atom moved. All the others leave it out. In our tests on six compounds, our DFT code and VASP differed by 0.01 eV per atom on average in the coupling's effect on the formation energy.", "The hull is built from a list of measured and predicted phases of these elements, in the same method. Most of those were relaxed by a learned potential and then loosely by DFT, which in a few left the potential's cell as it was.", "A label such as Sn1 counts that element's sites, in the structure's order."], "caution": "Some of these results are doubtful; see the notes after them.", "values": {"formation_energy_eV_per_atom": -0.741, "energy_above_hull_meV_per_atom": 54, "cohesive_energy_eV_per_atom": 3.37, "band_gap_eV": 0.72, "gap_is_direct": false, "least_direct_gap_eV": 1.18, "density_g_per_cm3": 4.88, "volume_Å3_per_atom": 28.42, "magnetic_order": "none", "formation_energy_with_spin_orbit_eV_per_atom": -0.731, "band_gap_with_spin_orbit_eV": 0.68, "least_direct_gap_with_spin_orbit_eV": 1.1, "dimensions_of_bonding": 2, "is_polar": false, "nearest_neighbours_Å": {"Sn–Se": 2.77, "Sn–Cl": 2.82}, "neighbours": {"Sn1": "4 Cl at 2.82 Å and 2 Se at 2.97 Å [SnCl₄Se₂ octahedron]", "Sn2": "3 Se (2 at 2.77 and 1 at 2.81 Å), 3 Cl (1 at 3.32 and 2 at 3.40 Å) and 2 Sn at 3.47 Å", "Se": "4 Sn (2 at 2.77, 1 at 2.81 and 1 at 2.97 Å)", "Cl": "5 Sn (2 at 2.82, 1 at 3.32 and 2 at 3.40 Å, the nearest two 93° apart)"}, "lowest_mixture_of_other_formulas": [{"formula": "SnSe", "space_group": "Pnma", "share_of_atoms": 0.571, "formation_energy_eV_per_atom": -0.478, "structure_is_from": "the Materials Project"}, {"formula": "SnCl2", "space_group": "Pnma", "share_of_atoms": 0.429, "formation_energy_eV_per_atom": -1.218, "structure_is_from": "the Materials Project"}], "energy_above_that_mixture_meV_per_atom": 54}, "structure": {"cell": {"a": 15.791, "b": 4.078, "c": 6.29, "beta": 100.82}, "sites": [["Sn", "2a", 0, 0, 0], ["Sn", "4i", 0.2529, 0, 0.7786], ["Se", "4i", 0.1521, 0, 0.3595], ["Cl", "4i", 0.4172, 0, 0.1945]], "relaxed_in": "r²SCAN+rVV10", "before_relaxation": {"source": "a calculated one from the Alexandria database", "space_group": "C2/m", "cell": {"a": 16.252, "b": 4.136, "c": 6.5, "beta": 102.32}, "sites": [["Sn", "2a", 0, 0, 0], ["Sn", "4i", 0.254, 0, 0.7763], ["Se", "4i", 0.1538, 0, 0.3561], ["Cl", "4i", 0.4155, 0, 0.1762]]}}, "notes_on_the_results": {"notes": ["Through its 2 Se and 4 Cl, Sn1 shares edges with 8 Sn, and corners with 6 Sn (Sn–Se/Cl–Sn 153 to 161°). Through its 3 Se and 3 Cl, Sn2 shares edges with 9 Sn, and corners with 3 Sn (Sn–Se/Cl–Sn 153 to 161°).", "The strongest bonds, judged by their lengths, form layers, and the shortest contact between those is Sn–Cl at 3.40 Å.", "The formation energy is relative to grey Sn, trigonal Se and Cl₂ molecules.", "Another structure of this formula, one from Alexandria in space group C2/m too but with its atoms arranged differently, lies 14 meV per atom above the crystal.", "No moments survive from a start with parallel spins.", "The band gap is indirect, from a point near k = (0.58, 0, 0.14) to the zone-boundary point k = (1, 0, −0.5). The least direct gap lies at a point near k = (0.55, 0, 0.16). Here k is in the reciprocal axes of the conventional cell.", "At its size, the gap in r²SCAN+rVV10 is typically 20 to 40% too narrow, by our tests, and can be under half the real one."]}, "run_times": {"relaxation_and_ground_state": ["The learned potential PET-MAD, first guess at the structure, which DFT may not use (7 atoms): 8 s on 4 vCPUs (AMD EPYC).", "Our DFT code, r²SCAN+rVV10 single point, 2 runs (7 atoms): 9 s (36 k-points) and 14 s (48 k-points, spin-polarised) on 4 vCPUs (Intel Xeon).", "Our DFT code, r²SCAN+rVV10 relaxation (7 atoms, 48 k-points, 9 steps): 30 s on 4 vCPUs (Intel Xeon).", "Our DFT code, r²SCAN+rVV10 relaxation (7 atoms, 200 k-points, 6 steps): 7 s on 16 vCPUs (AMD EPYC).", "Our DFT code, r²SCAN+rVV10 single point with band energies (7 atoms, 60 k-points, bands at 103 k-points): 9 s on 16 vCPUs (Intel Xeon).", "Our DFT code, r²SCAN+rVV10 single point with band energies, 3 runs (7 atoms, 60 k-points): from 14 s (bands at 33 k-points) to 17 s (bands at 26 k-points) on 4 vCPUs (Intel Xeon), summing to 46 s.", "Our DFT code, r²SCAN+rVV10+SOC single point with band energies (7 atoms, 36 k-points, bands at 11 k-points): 8 s on 16 vCPUs (Intel Xeon).", "Together these used 14 vCPU-minutes."]}}